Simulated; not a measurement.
{"formula": "Ta9Nb2", "space_group": "C2/m", "property": "optical response and colour of a metal", "method": {"name": "r²SCAN", "program": "dft", "known_error": "In our tests on 21 metals, its reflectance near 633 nm missed the measured one by 4 percentage points in the median, but by 19 to 28 in copper, TiN and AuAl₂, and in an earlier test by 38 in VN."}, "notes": ["The spectrum is that of independent particles, without local fields or spin–orbit coupling. The free electrons' damping isn't calculated, but taken as 0.1 eV. The transitions between bands are smeared by 0.1 eV, and their lifetimes, which would smooth peaks and dips, are left out.", "A reflectance is a flat surface's at normal incidence, and the colour is that of its mirror reflection in daylight. They and ε are means over polarisations. The film is free-standing and has that mean ε, and the sunlight is AM1.5G. The sphere is far smaller than the wavelength, and a value for a range is a mean over photon energy. The dip is the lowest clear local minimum from 390 to 750 nm, and its place is only rough.", "The lowest plasmon is taken as the first energy at which ε₁ rises through zero with an ε₂ under 2, or under 5 if that zero is sharp. The strongest peak of energy loss can lie far higher. Over 8 eV ε₁ often grazes zero, so the plasmon can be many eV wide, and another zero could have counted. Its energy hasn't been tested against measurement."], "values": {"unscreened_plasma_energy_of_free_electrons_eV": 7.5, "least_unscreened_plasma_energy_over_polarisations_eV": 7.32, "polarisation_of_plasmon_and_onset": "none, as they are those of the mean ε", "lowest_plasmon_eV": 22.39, "interband_onset_eV": null, "reflectance_percent": {"450 nm": 44, "550 nm": 37, "633 nm": 52, "650 nm": 58}, "permittivity_at_633_nm": {"ε1": -3.9, "ε2": 7.2}, "dip_in_reflectance": {"wavelength_nm": 560, "reflectance_percent": 37}, "interband_ε2": {"0.5 eV": 23, "0.75 eV": 8.8, "1 eV": 7.3, "1.25 eV": 8.1, "1.5 eV": 7.8, "2 eV": 6.7, "3 eV": 16, "5 eV": 17}, "plasmonic_quality_−ε1/ε2_at_633_nm": 0.54, "colour_CIELAB": {"L*": 69, "a*": 9, "b*": -4, "C*": 10}, "sunlight_absorbed_by_an_opaque_piece_percent": 32, "daylight_through_a_10_nm_film_percent": 42, "width_of_hyperbolic_range_eV": 0.0, "absorption_of_a_small_sphere_in_water_um2_per_um3": {"400 to 700 nm": 18, "700 to 1350 nm": 3.7}, "mean_interband_ε2_from_800_to_2500_nm": 9.3}, "structure": {"cell": {"a": 15.508, "b": 4.674, "c": 5.477, "beta": 90.05}, "sites": [["Ta", "2a", 0, 0, 0], ["Ta", "4i", 0.0914, 0, 0.4562], ["Ta", "4i", 0.1825, 0, 0.911], ["Ta", "4i", 0.2745, 0, 0.3683], ["Ta", "4i", 0.4556, 0, 0.2695], ["Nb", "4i", 0.3636, 0, 0.8187]], "relaxed_in": "r²SCAN", "starting_structure": "a guess, made by putting other elements into another crystal's structure, and relaxing or resizing it with learned potentials"}, "ground_state": {"method": "r²SCAN", "program": "dft", "energy_above_hull_meV_per_atom": 9, "magnetic_order": "none"}, "notes_on_the_results": {"notes": ["The free electrons' plasma energy is 7.50 eV (7.7 nearly perpendicular to the bc plane, 7.4 along b and 7.3 at 10° from c). The mean ε₁ first rises through zero at 2.11 eV, but with an ε₂ of 8.2 that is too damped to count as a plasmon. The lowest zero that is sharp, or has little loss, is the plasmon at 22.39 eV.", "Up to 8 eV, the mean ε₂ of the transitions between bands has local peaks of 17 at 3.3 eV and 23 at 5.5 eV. It is already over 1 at 0.3 eV, the lowest energy that is looked at, so no onset is given. A clear window, in which it stays under 1 just above the plasmon, is looked for only where the plasmon lies under 5 eV.", "Between 0.5 and 5 eV, a small sphere of it in water absorbs with its most prominent peak at 1.97 eV, where its cross-section for each volume is 29 μm² per μm³ and ε is −3.6 + 7.2i. The sphere's plasmon needs ε₁ near −3.5 and a small ε₂."]}, "run_times": {"this_property": ["r²SCAN single point with independent-particle optics (11 atoms, 320 k-points, 114 empty bands): 62 min on 16 vCPUs (AMD EPYC)."]}}